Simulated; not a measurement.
{"formula": "NaCuTe", "space_group": "P4/nmm", "property": "electronic permittivity and Born charges", "method": {"name": "HSE06 perturbation theory, with the ions held, on the structure from r²SCAN", "program": "dft", "known_error": "In our tests of HSE06 on 19 crystals without moments, the electronic permittivity was typically 2% from the measured one, and at worst 35% too low."}, "notes": ["The indices and the reflectance, at normal incidence, hold well below the gap and above the vibrations, and the polarisability is by Clausius and Mossotti's relation. A single permittivity is a mean over directions, and the single index and the reflectance follow from the mean electronic permittivity. The principal indices are listed lowest first, and the birefringence is their spread.", "Tensors have x along a and y in the plane of a and b, and a Born tensor is that of the atom at its site's listed position, with a row for each direction of the field.", "The values leave out spin–orbit coupling.", "The remaining notes are on the crystal's structure and ground state.", "A real form can lie above another if it is made at high pressure or temperature. DFT can also misrank two forms, as r²SCAN puts rutile above anatase, and hcp Co above bcc.", "r²SCAN puts Cu's and Ag's filled d levels too high, so such a compound's gap is typically 0.6 to 1.1 eV too narrow, and can close.", "With spin–orbit coupling a gap in r²SCAN is usually too narrow, so it needn't be nearer the real one than the gap without."], "caution": "Some of these results are doubtful; see the notes after them.", "values": {"electronic_permittivity": 6.85, "refractive_index": 2.62, "principal_refractive_indices": [2.467, 2.69, 2.69], "birefringence": 0.223, "reflectance_below_the_gap": 0.2, "electronic_polarisability_Å3_per_formula_unit": 10.7, "electronic_permittivity_tensor": [[7.23, 0, 0], [0, 7.23, 0], [0, 0, 6.09]], "born_charges_e": [{"site": "Na", "mean": 1.23, "tensor": [[1.17, 0, 0], [0, 1.17, 0], [0, 0, 1.34]]}, {"site": "Cu", "mean": 0.97, "tensor": [[1.13, 0, 0], [0, 1.13, 0], [0, 0, 0.64]]}, {"site": "Te", "mean": -2.19, "tensor": [[-2.3, 0, 0], [0, -2.3, 0], [0, 0, -1.98]]}]}, "structure": {"origin_choice": 2, "cell": {"a": 4.361, "c": 7.106}, "sites": [["Na", "2c", 0.25, 0.25, 0.3261], ["Cu", "2a", 0.75, 0.25, 0], ["Te", "2c", 0.25, 0.25, 0.7781]], "relaxed_in": "r²SCAN", "starting_structure": "a measured one from the Crystallography Open Database"}, "ground_state": {"method": "r²SCAN", "program": "dft", "energy_above_hull_meV_per_atom": 34, "magnetic_order": "none"}, "notes_on_the_results": {"notes": ["Where the gap without exact exchange is narrow or closed, as it is here, HSE06's electronic permittivity can be far off.", "The structure's stability wasn't tested in HSE06. In r²SCAN a vibration at Γ is imaginary, at 27i cm⁻¹.", "The remaining notes are on the crystal's structure and ground state.", "Another structure of this formula, one built by analogy with a form of KCuTe, in space group P6_3/mmc, lies 16 meV per atom below the crystal."]}, "run_times": {"this_property": ["HSE06 single point (6 atoms, 75 k-points): 9 s on 16 vCPUs (AMD EPYC).", "HSE06 DFPT permittivity and Born charges with their ground state (6 atoms, 75 k-points, 1,152-point k-mesh for the field's response in a reduced basis, 1,568-point k-mesh for the sum of the electric susceptibility, 18-point k-mesh for the exact exchange in that response): 6.4 min on 16 vCPUs (AMD EPYC).", "Together these used 1.8 vCPU-hours."]}}